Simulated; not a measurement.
{"formula": "Sr3Ta6Si4O26", "space_group": "P-62m", "property": "point defect", "of": {"defect": "La on Sr's site"}, "method": {"name": "r²SCAN supercell at one k-point, searched from several starting structures in PBEsol, corrected for its size, and set against HSE06's band edges", "program": "VASP 6.6.1, with our DFT code for the band edges and the permittivity, and pydefect 0.10.1 for the correction"}, "notes": ["Charges from +1 to −1 were calculated, in a supercell of 117 atoms whose images lie 11.7 Å apart. There, at one mean-value k-point, away from Γ, VASP relaxed ten defect structures with PBEsol, and then, with r²SCAN, the best at each charge that the defect held. A relaxation stops, often at its first step in the second functional, once it is predicted to gain under 4 meV more in the first or 8 meV in the second, and that gain is counted. One that runs out of steps may have up to 50 meV left. The size correction (after Kumagai and Oba) uses a static permittivity of 30 to 71 by axis.", "Only the nearest neighbours are listed, so longer bonds may be left out. In such a compound of Ta, HSE06's gap may be too wide as well as too narrow, and the levels' depths err with it. The edges' error also passes into the formation energies of charged states, and of those with a shallow or localised carrier.", "The remaining notes are on the crystal's structure and ground state.", "In a wide-gap oxide of Ti, V, Nb, Ta, Mo or W, the gap in r²SCAN is typically 0 to 15% below the measured edge of absorption, by our tests."], "caution": "Some of these results are doubtful; see the notes after them.", "structure": {"cell": {"a": 8.932, "c": 7.633}, "sites": [["Sr", "3f", 0.3993, 0, 0], ["Ta", "6i", 0.7616, 0, 0.255], ["Si", "4h", "1/3", "2/3", 0.2891], ["O", "2d", "1/3", "2/3", 0.5], ["O", "3f", 0.7848, 0, 0], ["O", "3g", 0.713, 0, 0.5], ["O", "6i", 0.187, 0, 0.2713], ["O", "12l", 0.1774, 0.6868, 0.2061]], "relaxed_in": "r²SCAN", "starting_structure": "a measured one from the Crystallography Open Database"}, "values": {"host_band_gap_eV": 4.71, "stable_charges": [1, 0], "further_charges_may_be_stable": true, "transition_levels": [{"charges": "+1/0", "above_valence_band_eV": null, "below_conduction_band_eV": null}], "formation_energy_with_fermi_level_at_valence_band_top_eV": {"+1": -3.92, "0": null}, "formation_energy_with_fermi_level_in_mid_gap_eV": -1.56, "growth_for_these_energies": {"favours_the_defect": "most", "chemical_potentials_from_elements_at_0_K_eV": {"La": -3.95, "Sr": -3.6}, "in_equilibrium_with": ["solid SiO₂ from the Materials Project", "solid SrTa₂O₆ from the Materials Project", "solid Ta₅Si₃ from the Materials Project", "solid LaTaO₄ from the Materials Project", "solid LaTa₃O₉ from the Materials Project"]}, "unpaired_electrons": {"+1": 0, "0": 1}}, "ground_state": {"method": "r²SCAN", "program": "our DFT code", "energy_above_hull_meV_per_atom": 5, "magnetic_order": "none"}, "notes_on_the_results": {"notes": ["Aligned by the mean electrostatic potential, HSE06's valence-band top lies 0.74 eV below r²SCAN's, and its conduction-band bottom 0.26 eV above r²SCAN's, whose gap is 3.70 eV with the supercell's settings. These values leave out spin–orbit coupling, which narrows the ground state's gap by 0.04 eV. Unless it is said below, a deep level stays put while those edges move, so its depth changes by that edge's shift.", "It isn't known whether the defect can turn negative.", "At a charge of +1, it has 12 O at 2.55 to 2.93 Å, where Sr had 12 O at 2.74 to 3.09 Å, and lies 0.3 Å off the site. At a charge of 0 the defect has the localised electron. 39% of its orbital is on one La, with 39% in all on four Ta nearby. The La's 12 bonds to O, of 2.55 to 2.93 Å, change by between −0.01 and +0.10 Å.", "These energies put the crystal 5 meV per atom above its competing phases of other formulas, which is within the functional's error, so it is taken as level with them, which narrows the chemical potentials' range or fixes them.", "The following capture's numbers are only for information, and aren't settled, since the energy of one of its two charges isn't. At a charge of 0 the defect can capture a hole from the valence-band top, which frees 4.48 eV. The atoms then move, by 1.9 amu^½ Å in mass-weighted distance, and give 0.87 eV to phonons, so the emission peaks at 3.60 eV. Of that relaxation, 0.40 eV is the correction for the cell's size, mostly for the ions' polarisation beyond it. The motion and its forces are only those within the cell. By the forces that set off that motion, the phonons' mean energy is 78 meV, and so the Huang–Rhys factor is 11. That makes the band 0.61 eV wide at half its height in the cold, and 0.65 eV at 300 K. The two states' parabolas cross 3.7 eV up, which is the classical barrier to capture without light. Any error in HSE06's gap passes into these energies.", "Where La has a partly filled d or f shell, its levels are less sure, since r²SCAN misplaces such a shell. At a charge of −1 the extra electrons spread widely from each of the search's usual starting structures that settled in PBEsol, whose conduction band lies too low. So four distorted starting structures were relaxed again at a k-point where that band lies 0.17 eV higher. None gave a settled structure with those electrons localised in the gap. A DX centre isn't ruled out.", "At a charge of 0 the electron settles on La, whose empty 4f levels r²SCAN puts too low, so that charge's energy and levels aren't settled.", "These numbers aren't settled, and are only for information. With the Fermi level at the valence-band top, the formation energy came out at 0.56 eV at a charge of 0. A localised carrier's energy is from an orbital of the distorted cell without it, and moves with its band edge from r²SCAN to HSE06. Counted from the valence-band top, the runs put the level (+1/0) at 4.47 eV.", "O₂ is taken as no richer than at 1000 K and 1 bar, and all else is at 0 K. With the Fermi level less than 3.92 eV above the valence-band top its energy is below zero, so it would form until it had pushed the Fermi level back."], "on_the_method": {"known_error": "Twenty donors' levels were 0.15 eV from measured ones on average, but the seven deeper than 0.1 eV were 0.4 off and the worst 1.4; formation energies were 0.5 eV off for Schottky and Frenkel pairs, nearly all in halides, and a like calculation of neutral oxygen vacancies was 0.8 eV off."}}, "run_times": {"this_property": ["Our DFT code, HSE06 single point (39 atoms, 3×3×3 k-mesh): 2.5 min on 16 vCPUs (AMD EPYC).", "Our DFT code, r²SCAN single point with band energies (39 atoms, 4×4×4 k-mesh, bands at 4 k-points): 16 s on 16 vCPUs (AMD EPYC).", "Our DFT code, r²SCAN DFPT Γ-point phonons, permittivity and Born charges with their ground state (39 atoms, 3×3×3 k-mesh, further k-points of its own for the field's response): 2.7 min on 16 vCPUs (AMD EPYC).", "pydefect, finite-size charge corrections, 14 runs: 2 to 4 s each on 4 vCPUs (AMD EPYC), summing to 37 s.", "Its runs, timed or not, include those on the perfect crystal, and any on an element, but not those behind its hull of competing phases."]}}